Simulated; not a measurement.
{"formula": "CoRu2Al3", "space_group": "P4/mmm", "property": "optical response and colour of a metal", "method": {"name": "r²SCAN", "program": "dft", "known_error": "In our tests on 21 metals, its reflectance near 633 nm missed the measured one by 4 percentage points in the median, but by 19 to 28 in copper, TiN and AuAl₂, and in an earlier test by 38 in VN."}, "notes": ["The spectrum is that of independent particles, without local fields or spin–orbit coupling. The free electrons' damping isn't calculated, but taken as 0.1 eV. The transitions between bands are smeared by 0.1 eV, and their lifetimes, which would smooth peaks and dips, are left out.", "A reflectance is a flat surface's at normal incidence, and the colour is that of its mirror reflection in daylight. They and ε are means over polarisations. The film is free-standing and has that mean ε, and the sunlight is AM1.5G. The sphere is far smaller than the wavelength, and a value for a range is a mean over photon energy.", "These are the figures of the magnetic order that is given, and can change much with that order. The plasma energy and colour can be far off if the moments are false. Its magnetic order, with its orbitals, has less symmetry than the structure, and so adds to any difference between polarisations. Domains, or warmth, would average that part out.", "The lowest plasmon is taken as the first energy at which ε₁ rises through zero with an ε₂ under 2, or under 5 if that zero is sharp. The strongest peak of energy loss can lie far higher. Over 8 eV ε₁ often grazes zero, so the plasmon can be many eV wide, and another zero could have counted. Its energy hasn't been tested against measurement.", "The remaining notes are on the crystal's structure and ground state.", "r²SCAN puts the magnetic metals Cr, Fe and Co too low in energy beside many of their compounds, so one that has been made can seem unstable, most of all where that element is among its competing phases.", "r²SCAN can give a metal moments that are too large, or that the real one lacks, and can choose the wrong order."], "caution": "The crystal's structure or ground state is in some doubt; see the notes after the results.", "values": {"unscreened_plasma_energy_of_free_electrons_eV": 5.41, "polarisation_of_plasmon_and_onset": "across c", "lowest_plasmon_eV": 22.95, "interband_onset_eV": null, "reflectance_percent": {"450 nm": 37, "550 nm": 43, "633 nm": 47, "650 nm": 48}, "permittivity_at_633_nm": {"ε1": -2.0, "ε2": 10}, "interband_ε2": {"0.5 eV": 66, "0.75 eV": 31, "1 eV": 18, "1.25 eV": 15, "1.5 eV": 10, "2 eV": 9.9, "3 eV": 9.9, "5 eV": 5.7}, "plasmonic_quality_−ε1/ε2_at_633_nm": 0.19, "colour_CIELAB": {"L*": 72, "a*": 3, "b*": 8, "C*": 8}, "sunlight_absorbed_by_an_opaque_piece_percent": 40, "daylight_through_a_10_nm_film_percent": 42, "width_of_hyperbolic_range_eV": null, "absorption_of_a_small_sphere_in_water_um2_per_um3": {"400 to 700 nm": 22, "700 to 1350 nm": 7.6}, "mean_interband_ε2_from_800_to_2500_nm": 24}, "structure": {"cell": {"a": 2.945, "c": 8.796}, "sites": [["Co", "1a", 0, 0, 0], ["Ru", "2g", 0, 0, 0.327], ["Al", "1d", 0.5, 0.5, 0.5], ["Al", "2h", 0.5, 0.5, 0.1594]], "relaxed_in": "r²SCAN", "starting_structure": "a calculated one from the Alexandria database"}, "ground_state": {"method": "r²SCAN", "program": "dft", "energy_above_hull_meV_per_atom": 22, "magnetic_order": "antiferromagnetic"}, "notes_on_the_results": {"notes": ["The free electrons' plasma energy is 5.41 eV (5.9 across c and 4.3 along c). The plasmon is given for light polarised across c, where the crystal conducts best. That polarisation's ε₁ first rises through zero at 2.40 eV, but with an ε₂ of 8.6 that is too damped to count as a plasmon. The lowest zero that is sharp, or has little loss, is the plasmon at 22.95 eV.", "For light polarised across c, the ε₂ of the transitions between bands is already over 1 at 0.3 eV, the lowest energy that is looked at, so no onset is given. A clear window, in which it stays under 1 just above the plasmon, is looked for only where the plasmon lies under 5 eV.", "At 633 nm, by axis, ε is −2.8 + 9.7i across c and −0.33 + 11i along c. Depending on the polarisation, the reflectance runs from 42 to 55%, a contrast of 12 points by the unrounded values.", "Between 0.5 and 5 eV, a small sphere of it in water absorbs with its most prominent peak at 4.86 eV, where its cross-section for each volume is 55 μm² per μm³ and ε is 0.29 + 6.8i for the polarisation that absorbs most. The sphere's plasmon needs ε₁ near −3.5 and a small ε₂.", "From 2.09 eV to 2.45 eV, ε₁ is negative for one polarisation and positive for another. But to count as hyperbolic it has to be larger in size than ε₂ in both, and no such range is 0.05 eV wide. Within that stretch it comes nearest at 2.40 eV, where ε is 0.02 + 8.6i across c and 0.73 + 9.4i along c.", "The order of its spins splits polarisations that the structure makes alike, so its contrast between polarisations and any hyperbolic range may owe something to that order, and aren't given as values.", "The remaining notes are on the crystal's structure and ground state.", "Another structure of this formula, one built by analogy with a form of NiRu₂Al₃, in space group Cmmm, lies 8 meV per atom below the crystal.", "In its magnetic order, a distortion strains the crystal by up to 0.4%, which is averaged out in the structure that is given."]}, "run_times": {"this_property": ["r²SCAN single point with independent-particle optics (12 atoms, 576 k-points, 139 bands, k·p interpolation between the k-points, spin-polarised): 92 s on 16 vCPUs (AMD EPYC)."]}}